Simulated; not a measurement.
{"formula": "HfPd4Au3", "space_group": "P4/mmm", "property": "optical response and colour of a metal", "method": {"name": "r²SCAN", "program": "dft", "known_error": "In our tests on 21 metals, its reflectance near 633 nm missed the measured one by 4 percentage points in the median, but by 19 to 28 in copper, TiN and AuAl₂, and in an earlier test by 38 in VN."}, "notes": ["The spectrum is that of independent particles, without local fields or spin–orbit coupling. The free electrons' damping isn't calculated, but taken as 0.1 eV. The transitions between bands are smeared by 0.1 eV, and their lifetimes, which would smooth peaks and dips, are left out.", "A reflectance is a flat surface's at normal incidence, and the colour is that of its mirror reflection in daylight. They and ε are means over polarisations. The film is free-standing and has that mean ε, and the sunlight is AM1.5G. The sphere is far smaller than the wavelength, and a value for a range is a mean over photon energy.", "r²SCAN puts the filled d bands of Au too high, so any transitions from them begin too low, in a true metal by some tenths of an eV.", "The lowest plasmon is taken as the first energy at which ε₁ rises through zero with an ε₂ under 2, or under 5 if that zero is sharp."], "structure": {"cell": {"a": 4.101, "c": 7.772}, "sites": [["Hf", "1a", 0, 0, 0], ["Pd", "4i", 0, 0.5, 0.243], ["Au", "1b", 0, 0, 0.5], ["Au", "1c", 0.5, 0.5, 0], ["Au", "1d", 0.5, 0.5, 0.5]], "relaxed_in": "r²SCAN", "starting_structure": "a guess, made by putting other elements into another crystal's structure, and relaxing or resizing it with learned potentials"}, "values": {"unscreened_plasma_energy_of_free_electrons_eV": 4.0, "least_unscreened_plasma_energy_over_polarisations_eV": 3.1, "polarisation_of_plasmon_and_onset": "across c", "lowest_plasmon_eV": null, "interband_onset_eV": null, "reflectance_percent": {"450 nm": 66, "550 nm": 64, "633 nm": 63, "650 nm": 62}, "permittivity_at_633_nm": {"ε1": 3.4, "ε2": 39}, "interband_ε2": {"0.5 eV": 23, "0.75 eV": 15, "1 eV": 22, "1.25 eV": 31, "1.5 eV": 33, "2 eV": 38, "3 eV": 12, "5 eV": 6.6}, "colour_CIELAB": {"L*": 84, "a*": -1, "b*": -1, "C*": 1}, "sunlight_absorbed_by_an_opaque_piece_percent": 40, "daylight_through_a_10_nm_film_percent": 12, "width_of_hyperbolic_range_eV": 0.0, "absorption_of_a_small_sphere_in_water_um2_per_um3": {"400 to 700 nm": 11, "700 to 1350 nm": 3.0}, "mean_interband_ε2_from_800_to_2500_nm": 24}, "ground_state": {"method": "r²SCAN", "program": "dft", "energy_above_hull_meV_per_atom": 0, "magnetic_order": "none"}, "notes_on_the_results": {"notes": ["The free electrons' plasma energy is 4.00 eV (4.4 across c and 3.1 along c). The plasmon is given for light polarised across c, where the crystal conducts best. That polarisation's ε₁ first rises through zero at 0.77 eV, but with an ε₂ of 16 that is too damped to count as a plasmon. That polarisation has no plasmon up to 24 eV.", "Up to 8 eV, the mean ε₂ of the transitions between bands has a local peak of 40 at 1.9 eV. For light polarised across c, the ε₂ of the transitions between bands is already over 1 at 0.3 eV, the lowest energy that is looked at, so no onset is given.", "The absorption of a small sphere of it in water has no strong, clear peak between 0.5 and 5 eV, but rises to 79 μm² per μm³ by 5 eV. The sphere's plasmon needs ε₁ near −3.5 and a small ε₂.", "From 0.51 eV to 0.76 eV, ε₁ is negative for one polarisation and positive for another, and that is the widest of several such stretches. But to count as hyperbolic it has to be larger in size than ε₂ in both, and no such range is 0.05 eV wide. Within that stretch it comes nearest at 0.69 eV, where ε is −9.7 + 17i across c and 16 + 27i along c."]}, "run_times": {"this_property": ["r²SCAN single point with independent-particle optics (8 atoms, 486 k-points, 143 bands, k·p interpolation between the k-points): 1.8 min on 4 vCPUs (AMD EPYC)."]}}